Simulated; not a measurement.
{"property": "XPS core-level shifts at a defect", "host": "monoclinic HfO₂", "formula": "HfO2", "space_group": "P2_1/c", "defect": "Zr on a site of Hf next to an interstitial F", "symbol": "Zr_Hf–F_i(-1)", "charge": -1, "series": ["Core-level shifts of Zr in monoclinic HfO₂", "Core-level shifts of F in monoclinic HfO₂", "Core-level shifts of the host's atoms around a guest on a site of Hf next to an interstitial F in monoclinic HfO₂"], "method": "Every value is calculated by DFT, and not measured, in the plane-wave PAW program VASP 6.6.1. The cell has 144 sites, on a lattice from r²SCAN in our DFT code, with one mean-value k-point, a cutoff of 410 eV and the PAW files F, Hf_sv_GW, O and Zr_sv. The start is the lowest state of this charge in an earlier search of many sites, shapes and spins, in r²SCAN and HSE06. Its relaxation is in the meta-GGA r²SCAN, as a closed shell. That state's bonds, charges and core levels are used to choose at most three atoms, within 5.5 Å of the defect. On that structure, r²SCAN, the screened hybrid HSE06 and the GGA PBEsol give each one's binding energy as the difference of two total energies (ΔSCF), without and with a whole core hole. Its electron leaves the cell, the valence electrons relax, and the atoms and the other core electrons are held. The hole has no spin, and there is no spin–orbit coupling. Such an energy holds a constant of the PAW file, so only its shift is given, from a reference in the same supercell. Our own code aligns each cell with the perfect one by its far atoms' core levels, and takes out the potential of a charged defect's images, as Kumagai and Oba's point charges (Phys. Rev. B 89, 195205) in the crystal's calculated static permittivity. Bader charges are from critic2, with the smooth valence density summed in the whole density's basins, so they can differ from all-electron ones. The warm-ups start from neutral atoms' density, which in a charged cell draws a harmless warning from VASP's mixer (BRMIX).", "definitions": "A positive shift is to a higher binding energy. It's that between two peaks of one sample, with one Fermi level, in the limit of few defects. A defect that moves the Fermi level also moves all the peaks together, which isn't counted. A charged defect's own potential is counted, with no screening by free carriers or by a nearby defect of the other sign. The initial-state part is from the Kohn–Sham core level in the ground state, and the screening part is the rest, which is negative where the electrons screen the hole better than at the reference. The final state is the one that an SCF with a closed shell reached, and there are no satellites, widths or intensities. Few atoms lie beside a dilute defect, so a shift doesn't show that its peak could be seen. A small v is a vacancy.", "lab_check": "This method missed its lab check, whose mark was a mean miss of 25%. On 36 shifts of a host's atom with one or two known bonds changed, r²SCAN's mean miss was 0.63 eV, or 56% of the measured shifts' mean size (59% in HSE06 and 52% in PBEsol). Of the 34 that were measured at 0.3 eV or more, it gave 33 the right sign and 1 almost no shift, but it gave the smaller shift of Si–H in silicon the wrong sign. All are lines of O, C, Si, Ge or As, so no metal's line was checked, and none was measured at a lone defect in a bulk crystal. They are of the same bond at a surface, at an interface or in a film, where its strain, screening and charge differ. Our shift was too large in 13 of the 14 where our defect was charged (mostly O–H), and too small in 15 of the 22 where it was neutral. On 6 shifts between two forms of a guest, mostly in heavily doped or implanted samples, r²SCAN's mean miss was 2.55 eV (89%), with every sign right. Most of that miss is from two shifts in SiO₂ between forms of opposite charge, which it made about 2.5 times too large.", "known_error": "In our tests in r²SCAN, a cell about twice as large moved 35 shifts at 16 charged defects by a mean 0.02 eV (1.5% of their mean size) and at most 0.08, and 12 shifts at 6 neutral ones by a mean 0.04 eV (6%) and at most 0.15, at a deep defect in silicon. A cutoff of 600 eV with harder PAW files for the light elements moved 20 shifts by a mean 0.01 eV (0.7%). Like atoms' core levels in the perfect cells differ by up to 0.04 eV, and mostly by under 0.01, so a shift of under 0.1 eV means little. Searching 61 defects again, with three times the random moves, found a lower state at 7 of their 183 stable charges (4%).", "notes": ["A list of an atom's neighbours stops at twelve or fourteen, and may skip mere contacts, so more atoms can lie within its range of lengths."], "lines": [{"line": "Zr 3d", "atom": "Zr1", "which": "the defect's own Zr", "neighbours_in_r²SCAN": "7 O at 2.07 to 2.36 Å and 1 F at 2.43 Å", "Bader_charge_in_r²SCAN_e": 2.67, "against": "the line of Zr_Hf(0) in the same crystal", "shift_eV": {"r²SCAN": 0.08, "HSE06": 0.08, "PBEsol": 0.05}, "agreement_between_methods": "The three methods agree that it's within 0.1 eV of zero. They span 0.03 eV.", "parts_in_r²SCAN_eV": {"initial_state": 0.13, "screening": -0.05}, "alignment_and_images_included_in_r²SCAN_eV": -0.13, "reference_sites_in_r²SCAN": [{"neighbours": "7 O at 2.05 to 2.26 Å", "Bader_charge_e": 2.66}]}, {"line": "F 1s", "atom": "F2", "which": "the defect's own F", "neighbours_in_r²SCAN": "2 Hf at 2.15 to 2.29 Å, 6 O at 2.26 to 2.58 Å and 1 Zr at 2.43 Å", "Bader_charge_in_r²SCAN_e": -0.8, "against": "the line of F_O(+1) in the same crystal", "shift_eV": {"r²SCAN": -2.16, "HSE06": -2.21, "PBEsol": -2.05}, "agreement_between_methods": "The three methods agree on the sign. They span 0.16 eV, or 7% of their mean size.", "parts_in_r²SCAN_eV": {"initial_state": -1.97, "screening": -0.19}, "alignment_and_images_included_in_r²SCAN_eV": -0.3, "reference_sites_in_r²SCAN": [{"neighbours": "3 Hf at 2.15 to 2.28 Å and 6 O at 2.48 to 2.77 Å", "Bader_charge_e": -0.79}]}, {"line": "O 1s", "atom": "O4", "which": "the O whose bonds the defect changes most, or one of several such, which is on or near a site of its own, 2.1 Å from the nearest part of the defect", "neighbours_in_r²SCAN": "2 Hf at 2.06 to 2.12 Å, 1 Zr at 2.10 Å, 1 F at 2.26 Å and 2 O at 2.46 to 2.65 Å", "Bader_charge_in_r²SCAN_e": -1.27, "against": "the line of O on the same kind of site in the perfect crystal", "shift_eV": {"r²SCAN": -0.62, "HSE06": -0.61, "PBEsol": -0.57}, "shift_from_the_mean_line_of_all_its_sites_eV": {"r²SCAN": -0.86, "HSE06": -0.87, "PBEsol": -0.81}, "agreement_between_methods": "The three methods agree on the sign. They span 0.05 eV, or 8% of their mean size.", "parts_in_r²SCAN_eV": {"initial_state": -0.53, "screening": -0.09}, "alignment_and_images_included_in_r²SCAN_eV": -0.11, "reference_sites_in_r²SCAN": [{"share": 0.5, "neighbours": "4 Hf at 2.14 to 2.25 Å", "Bader_charge_e": -1.35, "shift_from_the_mean_eV": 0.24}, {"is_this_atom's": true, "share": 0.5, "neighbours": "3 Hf at 2.04 to 2.14 Å", "Bader_charge_e": -1.29, "shift_from_the_mean_eV": -0.24}]}], "structure_in_r²SCAN": {"shape": "One Zr lies on a 7-fold site of Hf, with 7 O at 2.07 to 2.36 Å and 1 F at 2.43 Å. One F lies between the sites, with 2 Hf at 2.15 to 2.29 Å, 6 O at 2.26 to 2.58 Å and 1 Zr at 2.43 Å. Those two atoms are 2.43 Å apart.", "largest_force_eV_per_Å": 0.02, "triplet_above_the_closed_shell_at_this_structure_and_k_point_eV": 4.66, "nearest_and_most_shifted_atoms": {"columns": "atom, x, y and z (Å from the defect's middle), Bader charge (e), and initial-state shift (eV; F 1s, Hf 4f, O 1s and Zr 3d) from its own site in the perfect crystal, or for one of the defect's own atoms from its reference", "rows": ["Zr1 -1.070 -0.172 0.548 +2.67 +0.13", "F2 1.070 0.173 -0.547 -0.80 -1.97", "O3 -0.138 -1.902 -0.099 -1.28 -0.28", "O4 0.254 1.302 1.229 -1.27 -0.53", "O5 -0.396 -0.892 2.426 -1.29 -0.10", "Hf6 2.071 0.206 -2.451 +2.67 -0.13", "O7 -1.812 1.284 -0.877 -1.36 -0.15", "O8 -2.728 -1.314 1.515 -1.36 -0.19", "Hf9 1.624 2.309 0.068 +2.66 -0.02", "O10 -2.344 1.340 1.768 -1.34 -0.26", "O11 1.072 1.981 -2.014 -1.28 -0.43", "O12 -2.341 -1.256 -1.115 -1.35 -0.24", "O13 2.856 -1.327 -1.111 -1.33 -0.35", "O14 3.312 1.268 -0.872 -1.35 -0.34", "O15 0.376 -0.898 -2.792 -1.29 -0.14", "O16 2.316 -1.326 1.511 -1.35 -0.21", "Hf17 -0.757 2.842 -2.118 +2.63 -0.27", "O18 0.015 1.623 3.654 -1.27 -0.31", "Hf19 4.366 -2.390 -2.083 +2.64 -0.28"]}, "references": {"F_O(+1)": "One F lies on a 3-fold site of O, with 3 Hf at 2.15 to 2.28 Å and 6 O at 2.48 to 2.77 Å. The site of O that holds F is of kind 2 of 2, which has 3 Hf at 2.04 to 2.14 Å in the perfect crystal.", "Zr_Hf(0)": "One Zr lies on a 7-fold site of Hf, with 7 O at 2.05 to 2.26 Å."}, "primitive_cell_Å": ["5.1136 0.0000 -0.0068", "0.0000 5.1816 0.0000", "-0.8647 0.0000 5.2237"], "supercell_matrix": [[-1, 2, -1], [1, 2, 1], [2, -1, -1]], "nearest_image_Å": 12.4}, "run_times": ["r²SCAN relaxation in VASP, with core levels and a triplet's single point, 2 runs (144 to 145 atoms): 491 to 786 s each on 16 vCPUs (Intel Xeon).", "r²SCAN relaxation of the perfect cell in VASP, with core levels and Bader charges (144 atoms): 341 s on 16 vCPUs (AMD EPYC).", "r²SCAN relaxation in VASP, with core levels, a triplet's single point and Bader charges (144 atoms): 707 s on 16 vCPUs (AMD EPYC).", "r²SCAN single point in VASP, and its Bader charges in critic2, 4 runs (144 to 145 atoms): 203 to 326 s each on 16 vCPUs (AMD EPYC, Intel Xeon).", "r²SCAN single points without a core hole and with each, in VASP, from a semilocal warm-up, 4 runs (144 to 145 atoms): 433 to 2,395 s each on 16 vCPUs (AMD EPYC, Intel Xeon).", "HSE06 single point without a core hole, in VASP, from a semilocal warm-up, 4 runs (144 to 145 atoms): 1,096 to 2,485 s each on 16 vCPUs (AMD EPYC, Intel Xeon).", "HSE06 single point with a core hole, in VASP, from a semilocal warm-up, 7 runs (144 to 145 atoms): 1,254 to 1,926 s each on 16 vCPUs (AMD EPYC, Intel Xeon).", "PBEsol single points without a core hole and with each, in VASP, from a semilocal warm-up, 4 runs (144 to 145 atoms): 345 to 908 s each on 16 vCPUs (AMD EPYC).", "PBEsol single point without a core hole, in VASP, from a semilocal warm-up (144 atoms): 222 s on 16 vCPUs (AMD EPYC)."]}